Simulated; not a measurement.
{"formula": "La2CrB10", "space_group": "Pbam", "property": "orbital make-up of the electronic states", "method": {"name": "r²SCAN, with Löwdin's projections of the states", "program": "our DFT code", "known_error": "In our tests on 61 crystals, our DFT code and VASP agreed within 0.05 eV on a centre and 1 point on a share nine times in ten, but another choice of orbitals often changes a share by 10 to 60% of itself, and typically moves a centre by 0.1 eV, or by 0.3 for an early metal's d and 0.7 for a metal's p."}, "notes": ["Our DFT code projects the states on free atoms' orbitals, made orthogonal by Löwdin's method, and our own script averages over energy, so counts and shares are approximate.", "A shell's centre is the mean energy of the middle 80% of its filled states, over all its element's atoms, and its marks are the means around their 10% and 90% points. Its count includes its share of the bonds, so a formally empty shell has one too.", "Energies are from the Fermi level, and states are counted down to −12 eV, or −17 for La 5d, Cr 3d and B 2p. A shell may have gaps between its marks, so its centre is a mean and needn't be a level. Weight in a distant band can pull a mark far out, and the centre too.", "Densities of states are of both spins, and are converged to about 5%, except beside narrow peaks and in dips. Those at the Fermi level are averaged over about 0.1 eV, so beside a steep edge they take in its tail.", "The rest of the states lies in shells that aren't named, such as most elements' outer s, or in no orbital, as between the atoms. Most metals' empty p shells aren't projected on, so their neighbours' counts and shares take in part of that weight.", "The d shell of La is wide enough to take in part of the neighbours' states, so its weight in the filled states and at the Fermi level can be too high.", "The f shell of La is empty in the free atom, so its count is mixed in from other states, and its weight in the filled states and at the Fermi level depends much on the projection.", "The remaining notes are on the crystal's structure and ground state.", "r²SCAN puts the magnetic metals Cr, Fe and Co too low in energy beside many of their compounds, so one that has been made can seem unstable, most of all where that element is among its competing phases.", "r²SCAN can give a metal moments that are too large, or that the real one lacks, and can choose the wrong order."], "structure": {"cell": {"a": 5.784, "b": 11.512, "c": 4.234}, "sites": [["La", "4g", 0.2033, 0.3633, 0], ["Cr", "2b", 0, 0, 0.5], ["B", "4h", 0.0532, 0.191, 0.5], ["B", "4h", 0.1223, 0.5424, 0.5], ["B", "4h", 0.1415, 0.6969, 0.5], ["B", "8i", 0.2169, 0.1171, 0.2016]], "relaxed_in": "r²SCAN", "starting_structure": "a calculated one from the Alexandria database"}, "values": {"filled_shells": {"La 5d": {"electrons_per_atom": 1.7, "centre_eV": -4.19, "lower_mark_eV": -9.4, "upper_mark_eV": -0.9}, "La 4f": {"electrons_per_atom": 0.2, "centre_eV": -2.48, "lower_mark_eV": -6.2, "upper_mark_eV": -0.6}, "Cr 3d": {"electrons_per_atom": 4.8, "centre_eV": -2.51, "lower_mark_eV": -5.6, "upper_mark_eV": -1.2}, "B 2p": {"electrons_per_atom": 2.4, "centre_eV": -4.69, "lower_mark_eV": -10.4, "upper_mark_eV": -1.7}}, "states_at_the_fermi_level_per_eV_per_atom": 0.16, "mean_states_per_eV_per_atom_in_ranges_from_the_fermi_level": {"−1.5 to 0 eV": 0.16, "−0.3 to 0 eV": 0.14, "0 to 0.3 eV": 0.17, "0 to 1.5 eV": 0.26}, "shares_at_the_fermi_level_percent": {"B 2p": 33, "La 5d": 33, "Cr 3d": 22, "La 4f": 7, "the rest": 5}, "states_at_the_fermi_level_per_eV_per_atom_of_its_element": {"La 5d": 0.35, "La 4f": 0.072, "Cr 3d": 0.47, "B 2p": 0.071}}, "ground_state": {"method": "r²SCAN", "program": "our DFT code", "energy_above_hull_meV_per_atom": 35, "magnetic_order": "antiferromagnetic"}, "notes_on_the_results": {"notes": ["Within 1.5 eV of the Fermi level the density of states, per eV and atom and averaged over about 0.1 eV, is highest (0.51) at the lower end of that range. Within 1.5 eV of the Fermi level it is lowest (0.050) at −0.70 eV."]}, "run_times": {"this_property": ["Our DFT code, r²SCAN single point with density of states (52 atoms, 81 k-points, 576-point k-mesh for the density of states, spin-polarised): 6.4 min on 16 vCPUs (AMD EPYC)."]}}